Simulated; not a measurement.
{"material": "amorphous SiO₂/largely crystalline HfO₂ with an oxide layer of 75% Ga and 25% Ge", "family": "dipole layers between amorphous silica and largely crystalline hafnia", "design": {"dopant": "Ge", "codopant": "Ga", "share": 75}, "added_cations_1e14_per_cm2": {"Ga": 5.44, "Ge": 1.81}, "method": "Learned potentials made this structure. NEP89 quenched the two films, and PET-MAD relaxed them, and then, with every mass set to 25 u, melted the middle of the stack at 5000 K, held it at 3200 K for 4.5 ps, cooled it to 1400 K in 9 ps and then to 100 K, and relaxed it. r²SCAN at 500 eV (PAW, Γ point, dipole correction) then relaxed it for up to 12 steps, towards 0.12 eV/Å. Atoms tagged 0 stayed where the potentials put them, and those tagged 2 moved as one body. The undoped stacks' and crystalline oxides' values were calculated beforehand in the DFT code, with the same PAW files. A threshold shift is the vacuum step of a blank, which is the same stack with a layer of HfO₂, less this stack's.", "check_against_measurements": "This method missed its check: for six elements, differences between mean shifts were 0.32 V off, where 0.25 was allowed and predicting no change gives 0.44. That supports a large change's direction, and not its size. The other quantities are unchecked. No measured shift was compared for Ga. No measured shift was compared for Ge.", "limits": "There is no silicon channel, gate metal or fixed charge, and the layer was put at the interface by hand. The potentials have no explicit long-range electrostatics. PET-MAD's energies favour large dipoles more than r²SCAN's do, so it probably exaggerates differences between layers. The slab's free faces can set its gap. The melt's height is fixed by an assumed volume for each oxide, which the added thickness mostly repeats.", "note": "This is one small glass. Its step scatters from glass to glass by 0.6 to 1.2 V, depending on the layer, so only the mean of many is a prediction. A state's shares are as the DFT code divides it among the atoms, and another division would give other shares.", "zero_of_the_shifts": "The blank only adds HfO₂ to HfO₂, which should shift nothing, yet its vacuum step lies 0.26 ± 0.05 V from that of the stack with no layer, for an unknown cause. So the zero of these shifts is unsure by about that much, and those from the blank were mostly more negative than the measured ones.", "threshold_shift_of_all_cells_V": {"mean": 0.175, "standard_error": 0.072, "cells": 128, "mean_from_the_stack_with_no_layer": 0.44}, "r2SCAN": {"vacuum_step_hafnia_less_silica_eV": -1.657, "slab_gap_eV": 3.938, "highest_filled_state_shares": {"Si": 0.01, "O": 0.95, "Hf": 0.02, "Ga": 0.02, "Ge": 0.0}, "lowest_empty_state_shares": {"Si": 0.01, "O": 0.5, "Hf": 0.29, "Ga": 0.18, "Ge": 0.03}, "threshold_shift_V": 0.695, "largest_force_left_eV_per_angstrom": 0.078, "dopants": {"Ga": {"effective_coordination_number": 4.12, "oxygen_bond_angstrom": 1.858, "share_of_its_oxygens_on_Si": 0.29, "share_of_its_oxygens_on_Hf": 0.62}, "Ge": {"effective_coordination_number": 3.93, "oxygen_bond_angstrom": 1.741, "share_of_its_oxygens_on_Si": 0.38, "share_of_its_oxygens_on_Hf": 0.62}}, "Si_O_Si_bridges": 42, "oxygens_on_one_Si": 12, "O_O_bonds": 0}, "structure_from_the_learned_potentials": {"cell_angstrom": [10.5, 10.5, 29.0], "elements": "Si O Si O O Si Si O Si O O O O Si O Si O O O O Si O Si O O Si Si Si O O O O Si O O Si O O O Si O O O Si O Si O O O O O O O Si Si O O O O O O O Si Si Si O Si O O Si O O Hf Hf Hf Hf Hf O O O Hf Hf O Hf Hf O O O O O O Hf O O O O O O Hf Hf O Hf O O O O O O Hf O O O Hf O Hf O Hf Hf O O O O O Hf O Hf O O O O O Hf Hf O Hf Hf O O O O O O O O O O Ga O O O O O Ga O O O Ga Ga Ge Ga Ga O O Ge O", "tags": "111100101001000000000101111000010101001010100010101100110001111111110011222122222111221121121212111112121112121222121121221212121221122121112122111111111111111111111", "positions_angstrom": [[7.213, 4.815, 9.22], [2.227, 3.028, 11.443], [0.985, 2.122, 10.988], [0.442, 1.22, 12.224], [0.617, 8.298, 5.892], [5.634, 7.336, 8.572], [5.684, 3.87, 11.717], [6.863, 6.361, 9.022], [7.348, 1.051, 15.115], [8.092, 10.269, 7.968], [0.619, 5.64, 6.028], [4.918, 7.814, 9.912], [3.835, 1.949, 5.402], [0.667, 4.243, 6.858], [4.625, 6.351, 7.746], [8.202, 0.136, 6.374], [4.425, 3.103, 7.643], [7.179, 9.641, 5.562], [0.771, 4.534, 8.456], [8.822, 2.155, 8.602], [4.677, 1.736, 8.481], [6.105, 4.097, 10.169], [8.435, 2.931, 7.235], [2.786, 9.39, 9.643], [8.193, 2.903, 12.013], [2.709, 4.574, 11.401], [4.476, 1.158, 11.305], [1.352, 7.004, 6.488], [7.817, 1.752, 6.251], [5.42, 7.312, 5.4], [9.778, 3.491, 6.535], [0.499, 9.501, 10.867], [3.579, 0.453, 6.044], [10.375, 3.173, 10.59], [2.006, 3.444, 6.425], [4.046, 8.964, 10.575], [9.753, 10.49, 5.893], [1.272, 7.04, 8.121], [3.539, 8.475, 12.034], [5.799, 8.831, 5.966], [5.069, 10.221, 10.828], [2.869, 7.014, 5.939], [3.456, 0.773, 12.512], [7.788, 0.97, 9.016], [6.238, 1.427, 8.805], [0.658, 9.84, 6.39], [8.555, 4.791, 10.076], [2.009, 0.063, 5.835], [0.345, 6.394, 10.477], [0.725, 9.852, 7.998], [7.992, 0.46, 10.524], [7.382, 2.665, 15.111], [3.978, 0.544, 7.622], [3.627, 3.347, 6.247], [0.363, 6.073, 12.085], [1.343, 1.158, 9.739], [5.976, 8.555, 7.559], [4.214, 4.76, 5.648], [7.401, 4.099, 7.758], [2.636, 5.34, 9.958], [6.09, 7.949, 16.417], [3.969, 1.86, 9.94], [9.157, 3.933, 11.301], [1.256, 5.86, 9.255], [0.318, 10.118, 12.386], [4.088, 9.555, 17.701], [1.298, 10.052, 9.519], [1.821, 5.442, 12.439], [4.566, 9.791, 5.484], [4.319, 6.324, 6.144], [1.695, 2.671, 18.06], [4.21, 4.463, 11.881], [6.854, 4.402, 22.068], [9.442, 2.648, 23.167], [4.191, 9.651, 23.159], [3.469, 3.777, 17.128], [9.444, 9.648, 23.164], [8.295, 0.902, 23.592], [5.445, 6.149, 21.584], [2.724, 6.15, 21.779], [1.608, 4.402, 22.07], [5.109, 6.015, 19.48], [6.62, 0.883, 19.962], [0.194, 2.759, 19.416], [9.441, 6.147, 23.166], [5.486, 4.404, 23.543], [6.549, 5.985, 18.02], [1.272, 4.483, 19.94], [0.235, 7.903, 23.533], [3.723, 1.895, 16.806], [9.17, 2.808, 18.006], [1.608, 7.902, 22.063], [4.068, 7.881, 19.67], [8.294, 4.402, 23.594], [8.562, 0.63, 16.134], [0.234, 4.397, 23.54], [4.061, 9.265, 14.711], [4.17, 0.978, 19.511], [2.704, 0.881, 18.181], [0.015, 6.086, 19.458], [4.278, 4.074, 19.025], [6.857, 7.896, 22.064], [10.412, 5.946, 15.086], [2.721, 2.653, 21.783], [9.381, 0.598, 19.17], [6.072, 0.579, 16.028], [6.6, 7.818, 19.825], [0.196, 2.644, 21.584], [7.862, 1.104, 17.948], [7.976, 6.147, 21.773], [6.996, 9.686, 18.146], [5.442, 2.659, 21.583], [6.858, 0.901, 22.065], [2.721, 9.652, 21.771], [0.13, 9.639, 19.504], [5.484, 0.903, 23.532], [10.476, 8.336, 14.624], [5.405, 9.68, 19.472], [8.295, 7.894, 23.592], [6.57, 2.704, 18.153], [7.97, 2.653, 21.778], [3.044, 7.905, 23.59], [1.352, 0.925, 19.931], [4.192, 2.653, 23.169], [1.388, 7.827, 19.901], [1.605, 0.901, 22.065], [1.502, 9.664, 17.984], [3.044, 0.9, 23.59], [0.105, 7.37, 12.958], [0.193, 9.652, 21.579], [5.485, 7.902, 23.536], [7.711, 7.83, 17.991], [7.865, 4.299, 18.51], [3.044, 4.404, 23.6], [4.193, 6.152, 23.169], [2.701, 7.92, 18.203], [5.444, 9.647, 21.576], [9.384, 8.041, 19.158], [6.429, 4.555, 12.937], [6.569, 4.512, 20.047], [0.2, 6.146, 21.586], [2.2, 4.608, 15.855], [0.235, 0.896, 23.538], [7.967, 9.648, 21.782], [4.968, 4.503, 15.816], [1.254, 6.356, 17.838], [5.356, 2.518, 19.635], [3.961, 6.334, 17.596], [9.706, 4.988, 12.398], [5.648, 2.163, 11.891], [7.222, 5.579, 15.466], [8.986, 8.021, 16.063], [7.562, 1.241, 12.08], [1.729, 7.754, 15.715], [9.628, 9.703, 13.373], [9.301, 4.468, 19.881], [5.171, 9.535, 16.103], [5.534, 6.195, 16.376], [1.362, 6.061, 16.068], [8.838, 6.151, 15.892], [6.444, 4.093, 14.669], [9.038, 5.875, 17.758], [7.224, 0.441, 13.626], [3.265, 9.673, 13.286], [1.51, 9.648, 13.513]]}, "structure_after_r2SCAN": {"cell_angstrom": [10.5, 10.5, 29.0], "elements": "Si O Si O O Si Si O Si O O O O Si O Si O O O O Si O Si O O Si Si Si O O O O Si O O Si O O O Si O O O Si O Si O O O O O O O Si Si O O O O O O O Si Si Si O Si O O Si O O Hf Hf Hf Hf Hf O O O Hf Hf O Hf Hf O O O O O O Hf O O O O O O Hf Hf O Hf O O O O O O Hf O O O Hf O Hf O Hf Hf O O O O O Hf O Hf O O O O O Hf Hf O Hf Hf O O O O O O O O O O Ga O O O O O Ga O O O Ga Ga Ge Ga Ga O O Ge O", "tags": "111100101001000000000101111000010101001010100010101100110001111111110011222122222111221121121212111112121112121222121121221212121221122121112122111111111111111111111", "positions_angstrom": [[7.174, 4.806, 9.214], [2.268, 3.132, 11.383], [1.027, 2.229, 10.92], [0.511, 1.333, 12.167], [0.617, 8.298, 5.892], [5.634, 7.336, 8.572], [5.638, 3.935, 11.67], [6.863, 6.361, 9.022], [7.373, 1.214, 15.058], [8.092, 10.269, 7.968], [0.619, 5.64, 6.028], [4.911, 7.849, 9.901], [3.835, 1.949, 5.402], [0.667, 4.243, 6.858], [4.625, 6.351, 7.746], [8.202, 0.136, 6.374], [4.425, 3.103, 7.643], [7.179, 9.641, 5.562], [0.771, 4.534, 8.456], [8.822, 2.155, 8.602], [4.677, 1.736, 8.481], [6.008, 4.104, 10.105], [8.435, 2.931, 7.235], [2.805, 9.468, 9.658], [8.298, 2.848, 12.086], [2.705, 4.686, 11.41], [4.485, 1.205, 11.299], [1.352, 7.004, 6.488], [7.817, 1.752, 6.251], [5.42, 7.312, 5.4], [9.778, 3.491, 6.535], [0.488, 9.602, 10.811], [3.579, 0.453, 6.044], [10.398, 3.278, 10.574], [2.006, 3.444, 6.425], [4.063, 9.01, 10.579], [9.753, 10.49, 5.893], [1.272, 7.04, 8.121], [3.546, 8.528, 12.042], [5.799, 8.831, 5.966], [5.092, 10.26, 10.863], [2.869, 7.014, 5.939], [3.435, 0.848, 12.48], [7.788, 0.97, 9.016], [6.238, 1.427, 8.805], [0.658, 9.84, 6.39], [8.469, 4.754, 10.129], [2.009, 0.063, 5.835], [0.282, 6.385, 10.443], [0.725, 9.852, 7.998], [7.998, 0.461, 10.521], [7.427, 2.825, 15.035], [3.978, 0.544, 7.622], [3.627, 3.347, 6.247], [0.305, 6.128, 12.057], [1.359, 1.248, 9.672], [5.976, 8.555, 7.559], [4.214, 4.76, 5.648], [7.401, 4.099, 7.758], [2.633, 5.439, 9.965], [6.137, 8.156, 16.292], [3.965, 1.869, 9.928], [9.152, 3.944, 11.338], [1.233, 5.871, 9.247], [0.317, 10.248, 12.305], [4.146, 9.76, 17.603], [1.322, 10.132, 9.489], [1.778, 5.533, 12.434], [4.566, 9.791, 5.484], [4.319, 6.324, 6.144], [1.763, 2.885, 17.929], [4.202, 4.596, 11.927], [6.893, 4.612, 21.924], [9.481, 2.859, 23.023], [4.23, 9.861, 23.015], [3.524, 3.956, 16.986], [9.483, 9.859, 23.02], [8.334, 1.112, 23.448], [5.484, 6.36, 21.44], [2.762, 6.361, 21.635], [1.647, 4.612, 21.927], [5.186, 6.252, 19.33], [6.664, 1.089, 19.821], [0.266, 2.966, 19.275], [9.48, 6.358, 23.022], [5.524, 4.615, 23.399], [6.631, 6.176, 17.858], [1.334, 4.695, 19.794], [0.274, 8.114, 23.389], [3.753, 2.077, 16.634], [9.23, 2.997, 17.892], [1.647, 8.112, 21.919], [4.105, 8.087, 19.558], [8.332, 4.612, 23.451], [8.619, 0.787, 16.032], [0.273, 4.607, 23.396], [4.021, 9.468, 14.708], [4.22, 1.199, 19.357], [2.757, 1.08, 18.027], [0.071, 6.29, 19.311], [4.342, 4.284, 18.87], [6.896, 8.107, 21.92], [10.449, 6.089, 14.979], [2.76, 2.864, 21.639], [9.423, 0.781, 19.048], [6.127, 0.789, 16.038], [6.63, 7.992, 19.678], [0.235, 2.854, 21.441], [7.911, 1.306, 17.837], [8.014, 6.358, 21.629], [7.075, 9.869, 18.052], [5.481, 2.87, 21.439], [6.897, 1.112, 21.921], [2.76, 9.862, 21.627], [0.183, 9.837, 19.359], [5.523, 1.113, 23.388], [10.459, 8.475, 14.492], [5.463, 9.878, 19.334], [8.334, 8.105, 23.448], [6.625, 2.918, 18.036], [8.009, 2.864, 21.634], [3.083, 8.116, 23.446], [1.404, 1.128, 19.785], [4.23, 2.863, 23.025], [1.435, 8.031, 19.764], [1.644, 1.112, 21.921], [1.552, 9.86, 17.838], [3.083, 1.11, 23.446], [0.02, 7.482, 12.842], [0.232, 9.863, 21.435], [5.524, 8.112, 23.392], [7.775, 8.034, 17.814], [7.931, 4.495, 18.402], [3.083, 4.615, 23.456], [4.232, 6.362, 23.025], [2.757, 8.126, 18.08], [5.483, 9.858, 21.432], [9.445, 8.235, 18.997], [6.516, 4.623, 12.796], [6.617, 4.74, 19.909], [0.239, 6.357, 21.442], [2.28, 4.823, 15.717], [0.274, 1.107, 23.395], [8.006, 9.859, 21.638], [5.036, 4.679, 15.697], [1.325, 6.556, 17.696], [5.39, 2.735, 19.49], [4.041, 6.568, 17.455], [9.67, 5.038, 12.416], [5.626, 2.239, 11.882], [7.25, 5.798, 15.263], [8.994, 8.163, 15.965], [7.576, 1.236, 12.069], [1.73, 7.947, 15.546], [9.595, 9.861, 13.263], [9.361, 4.669, 19.767], [5.226, 9.739, 16.008], [5.596, 6.389, 16.227], [1.416, 6.257, 15.926], [8.872, 6.281, 15.77], [6.502, 4.254, 14.549], [9.124, 6.022, 17.618], [7.132, 0.519, 13.626], [3.242, 9.76, 13.25], [1.482, 9.733, 13.435]]}, "run_times": ["melt and quench of 2 cells with the learned potential PET-MAD, 64 runs (165 atoms): 2,608 to 5,691 s each on 4 vCPUs (AMD EPYC, Intel Xeon).", "r²SCAN relaxation, 128 runs (165 atoms): 103 to 816 s each on 16 vCPUs (AMD EPYC, Intel Xeon).", "HSE06 single point, 4 runs (165 atoms): 396 to 759 s each on 16 vCPUs (AMD EPYC)."]}